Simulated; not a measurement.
{"formula": "Na3Y3PuSe8", "space_group": "R-3m", "property": "orbital make-up of the electronic states", "method": {"name": "r²SCAN+rVV10, with Löwdin's projections of the states", "program": "our DFT code", "known_error": "In our tests on 61 crystals, our DFT code and VASP agreed within 0.05 eV on a centre and 1 point on a share nine times in ten, but another choice of orbitals often changes a share by 10 to 60% of itself, and typically moves a centre by 0.1 eV, or by 0.3 for an early metal's d and 0.7 for a metal's p."}, "notes": ["Our DFT code projects the states on free atoms' orbitals, made orthogonal by Löwdin's method, and our own script averages over energy, so counts and shares are approximate.", "A shell's centre is the mean energy of the middle 80% of its filled states, over all its element's atoms, and its marks are the means around their 10% and 90% points. Its count includes its share of the bonds, so a formally empty shell has one too.", "In reality the 5f states of Pu are much changed by spin–orbit coupling and by correlation, which are left out, so their figures are only a rough guide.", "The shares of the highest filled and the lowest empty state are means over any states that are degenerate with them. Those within 0.3 eV can differ, since a flatter band nearby can outweigh that state.", "The rest of the states lies in shells that aren't named, such as most elements' outer s, or in no orbital, as between the atoms. Most metals' empty p shells aren't projected on, so their neighbours' counts and shares take in part of that weight.", "The d shells of Y and Pu are wide enough to take in part of the neighbours' states, so their weight in the filled states can be too high.", "These states are calculated without spin–orbit coupling, which would split Se 4p.", "The remaining notes are on the crystal's structure and ground state.", "A partly filled 5f shell has several states in r²SCAN, and a calculation can end in one that is up to 0.1 eV per atom above the lowest, with another gap and another ranking of the magnetic orders.", "r²SCAN puts the filled 5f levels of plutonium too high and the empty ones too low, so the real gap may be much wider than r²SCAN's.", "With spin–orbit coupling a gap in r²SCAN+rVV10 is usually too narrow, so it needn't be nearer the real one than the gap without.", "r²SCAN+rVV10 can choose the wrong magnetic order, or give one to a crystal that really has none."], "caution": "The crystal's structure or ground state is in some doubt; see the notes after the results.", "values": {"filled_shells": {"Y 4d": {"electrons_per_atom": 1.8, "centre_eV": null, "lower_mark_eV": null, "upper_mark_eV": -1.1}, "Pu 6d": {"electrons_per_atom": 2.4, "centre_eV": null, "lower_mark_eV": null, "upper_mark_eV": -1.4}, "Pu 5f": {"electrons_per_atom": 5.1, "centre_eV": -1.16, "lower_mark_eV": -2.0, "upper_mark_eV": -0.3}, "Se 4p": {"electrons_per_atom": 4.7, "centre_eV": -1.7, "lower_mark_eV": -2.9, "upper_mark_eV": -0.6}}, "shares_within_0.3_eV_of_the_valence_band_top_percent": {"Se 4p": 54, "Pu 5f": 41, "Y 4d": 3, "the rest": 2}, "shares_within_0.3_eV_of_the_conduction_band_bottom_percent": {"Pu 5f": 78, "Se 4p": 16, "Y 4d": 4, "the rest": 1}, "shares_of_the_highest_filled_state_percent": {"Se 4p": 54, "Pu 5f": 44, "Y 4d": 1, "the rest": 1}, "shares_of_the_lowest_empty_state_percent": {"Pu 5f": 85, "Se 4p": 11, "Y 4d": 2, "the rest": 2}}, "structure": {"cell": {"a": 8.232, "c": 20.54}, "sites": [["Na", "9d", 0.5, 0, 0.5], ["Y", "9e", 0.5, 0, 0], ["Pu", "3a", 0, 0, 0], ["Se", "6c", 0, 0, 0.2554], ["Se", "18h", 0.1653, 0.8347, 0.0766]], "relaxed_in": "r²SCAN+rVV10", "starting_structure": "a calculated one from the Alexandria database"}, "ground_state": {"method": "r²SCAN+rVV10", "program": "our DFT code", "energy_above_hull_meV_per_atom": 39, "magnetic_order": "antiferromagnetic"}, "notes_on_the_results": {"notes": ["Part of Y 4d lies far down, among the s bands, which pull its lower mark down to −10.4 eV, and can pull its centre too, which comes out at −2.71 eV, so neither is given as a value.", "Part of Pu 6d lies far down, among the s bands, which pull its lower mark down to −11.8 eV, and can pull its centre too, which comes out at −3.89 eV, so neither is given as a value.", "Energies are from the valence-band top, and states are counted down to −12 eV, or −17 for Y 4d, Pu 6d and Se 4p. A shell may have gaps between its marks, so its centre is a mean and needn't be a level. Weight in a distant band can pull a mark far out, and the centre too.", "The remaining notes are on the crystal's structure and ground state.", "The ground state's moments on plutonium are the spins alone, without the orbital moments that spin–orbit coupling brings. The real moments on plutonium, and their order, may be quite different, or they may vanish.", "The ground state's band edges weren't searched for again with spin–orbit coupling, so its gap with that may be too wide."]}, "run_times": {"this_property": ["Our DFT code, r²SCAN+rVV10 single point with density of states (30 atoms, 75 k-points, 320-point k-mesh for the density of states, spin-polarised): 8.0 min on 16 vCPUs (Intel Xeon)."]}}